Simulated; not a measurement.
{"formula": "BSe", "space_group": "R3m", "property": "band gap under pressure", "method": {"name": "r²SCAN+rVV10, from cells of slightly less and more volume with the shape and atoms relaxed, at 0 K", "program": "dft", "known_error": "In our tests of r²SCAN on nine mostly stiff crystals without moments, the gap's dE/d ln V was on average 1.0 eV from the measured one and its dE/dP 7 meV per GPa, though a soft crystal's error per GPa can be many times that."}, "notes": ["Its molecules, chains or layers are only weakly bound to one another, so the modulus, and any slope per GPa, is rough.", "The remaining notes are on the crystal's structure and ground state.", "The gap in r²SCAN+rVV10 is typically 20 to 30% too narrow, by our tests."], "caution": "Some of these results are doubtful; see the notes after them.", "structure": {"cell": {"a": 3.237, "c": 21.529}, "sites": [["B", "3a", 0, 0, 0], ["B", "3a", 0, 0, 0.0794], ["Se", "3a", 0, 0, 0.2898], ["Se", "3a", 0, 0, 0.4562]], "relaxed_in": "r²SCAN+rVV10", "starting_structure": "a calculated one from the Alexandria database"}, "values": {"gap_slope_with_pressure_meV_per_GPa": -172, "gap_slope_with_log_volume_eV": 5.14, "least_direct_gap_slope_with_log_volume_eV": null, "hydrostatic_bulk_modulus_GPa": 30.0}, "ground_state": {"method": "r²SCAN+rVV10", "program": "dft", "energy_above_hull_meV_per_atom": 30, "band_gap_eV": 2.03, "magnetic_order": "none"}, "notes_on_the_results": {"notes": ["With 2% less and more volume (steps of 0.02 in ln V), and the shape and atoms relaxed, the pressure changes by +0.69 and −0.51 GPa, which is a bulk modulus of 30.0 GPa. Each 1% of volume changes a by 0.08% and c by 0.84%.", "The r²SCAN+rVV10 gap changes by −108 meV when squeezed and by +98 meV when stretched, so dE/d ln V is 5.14 eV and dE/dP is −171.6 meV per GPa.", "The least direct gap changes by −54 meV when squeezed and by +46 meV when stretched. Those make no single slope. The squeezed side alone gives a dE/d ln V of 2.72 eV and the stretched side 2.31, and neither counts as a result.", "The remaining notes are on the crystal's structure and ground state.", "The crystal's relaxation began in space group Cm with 4 atoms in the primitive cell, and ended within 0.03 Å of the higher symmetry of space group R3m.", "The crystal lies 30 meV per atom above another structure of this formula, one from our own calculations in space group C2/m."]}, "run_times": {"this_property": ["r²SCAN+rVV10 relaxation in a fixed cell, 9 runs (4 atoms, 576 k-points): from 6 s (1 step) to 22 s (3 steps) on 16 vCPUs (Intel Xeon), summing to 2.2 min.", "r²SCAN+rVV10 single point with band energies, 3 runs (4 atoms, 147 k-points): from 7 s (bands at 109 k-points) to 15 s (bands at 105 k-points) on 4 vCPUs (Intel Xeon), summing to 29 s.", "Together these used 37 vCPU-minutes."]}}